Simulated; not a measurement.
{"title": "Diffusion of Sc through Au, by vacancies", "series": ["Guests in Au, on the host's site", "Sc in elemental metals, on the host's site"], "method": "Plane-wave PAW DFT in our DFT code, in a neutral periodic cell of the ideal crystal, of fixed size, at 0 K, with no zero-point energy or spin–orbit coupling. The learned potential PET-MAD-S 1.6 proposed starting structures, and gives none of the values. r²SCAN relaxed them with quicker settings: a 2×2×2 k-mesh, a smearing of 0.2 eV, coarser grids, larger cores for a host's late metals, and plane waves that fade out around 390 eV. r²SCAN's energies are single points at those structures, on a 6×6×6 mesh (interpolated from a coarser one) with that cutoff at 450 eV and a search for lower electronic and magnetic states, and are extrapolated from a smearing of 0.1 eV to none. PBEsol, RPBE and optB86b-vdW gave single points on the coarse mesh, with spin only where r²SCAN has moments and with those structures stretched to each one's own lattice, and take r²SCAN's correction for the mesh.", "search": "The potential found 3 forms and tried 24 paths between them. r²SCAN then made 4 relaxations, screened the saddles that could matter by single points, and made 2 climbing-image elastic bands, from bent starts. No saddle's vibrations were calculated. The search allows one vacancy, within 5.3 Å of the guest, and at most one host atom on a wrong site, so it leaves out clusters of vacancies. This is diffusion through the perfect lattice, while in a real film grain boundaries are often much faster.", "definitions": "The migration barrier is the highest saddle of the lowest path found on which the guest can travel without end, over the defect's lowest form. The pair has to travel as a whole, so the vacancy must also get round the guest, or leave it and come back. A binding energy is positive where the two attract. The activation energies are the highest saddle over the lone guest on its site, with and without the cost of making the vacancy, and hold at low temperature while few guests are paired. But where a vacancy costs less than the binding energy, most guests on these sites are paired in equilibrium, so the one with equilibrium vacancies counts from the pair, and equals the migration barrier. Clusters aren't allowed for. A guest that prefers another sort of site has to pay that difference too. A removed host atom joins the host. A relaxation volume is by how much the defect would swell a free crystal, and directions are on the conventional cell's three axes.", "known_errors": "Against measurements, the main method's activation energies were 7% off on average (0.23 eV, and at worst 32% too low, for Pt in Pt) for self-diffusion in 9 metals, and 6% off on average (0.22 eV, and at worst 17% too high, for Al in Zr) for 14 solutes in Ni, W, Ti and Zr. Differences between guests in one host were off by 0.28 eV, which is 74% of their mean size, and 10 of the 11 over 0.3 eV had the right sign. That misses our mark for the differences. The barrier wasn't checked apart from the other terms. In tests, a final mesh 1.6 times as dense moved 9 barriers by 0.01 eV on average (0.4% of their size, and 0.03 eV at most), and 21 vacancies' formation energies by 0.03 eV on average (1.4% of their size, and 0.13 eV at most). Cells of twice the size moved 14 barriers by 0.09 eV on average (3.0% of their size, and 0.39 eV at most), and 12 vacancies' formation energies by 0.07 eV on average (2.3% of their size, and 0.29 eV at most). VASP in our DFT code's place moved 7 barriers by 0.01 eV on average (0.3% of their size, and 0.02 eV at most), and 4 vacancies' formation energies by 0.01 eV on average (0.3% of their size, and 0.02 eV at most). The search can miss a lower path or form. Of 53 routes that a test searched again, twice as hard and with other potentials, 4 ended with a saddle or a resting form over 0.1 eV lower, and 2 with one that much higher, by up to 23% of the barrier. Binding energies are less sure in proportion. The denser mesh moved 7 of them by 0.03 eV on average (9% of their size, and 0.06 eV at most), and the larger cells moved 10 by 0.04 eV (10%, and 0.14 eV at most).", "host": {"name": "Au", "structure": "face-centred cubic", "space_group": "Fm-3m (225)", "r²SCAN lattice constants, Å": [4.125, 4.125, 4.125], "r²SCAN bulk modulus, GPa": 154, "supercell": "108 sites, at least 12.37 Å from their images"}, "values": {"migration barrier, eV": {"r²SCAN": 0.92, "PBEsol": 0.95, "RPBE": 0.88, "optB86b-vdW": 0.96}, "vacancy's formation energy, eV": {"r²SCAN": 0.43, "PBEsol": 0.66, "RPBE": 0.29, "optB86b-vdW": 0.61}, "activation energy with equilibrium vacancies, eV": {"r²SCAN": 1.31, "PBEsol": 1.61, "RPBE": 1.13, "optB86b-vdW": 1.55}, "binding energy of the lowest pair, eV": {"r²SCAN": 0.03, "PBEsol": 0.0, "RPBE": 0.03, "optB86b-vdW": 0.02}, "activation energy at a fixed concentration of vacancies, eV": {"r²SCAN": 0.88, "PBEsol": 0.95, "RPBE": 0.85, "optB86b-vdW": 0.94}, "r²SCAN binding energy of a pair 5.05 Å apart, eV": 0.0, "the path's highest hop that moves the guest": {"in which": "the guest moves 2.76 Å", "its top over the lowest pair, eV": {"r²SCAN": 0.92, "PBEsol": 0.95, "RPBE": 0.88, "optB86b-vdW": 0.96}}, "directions": "That barrier is for travel in all three dimensions.", "agreement": "r²SCAN, PBEsol, RPBE and optB86b-vdW put the migration barrier from 0.88 to 0.96 eV, a spread of 9% of r²SCAN's value."}, "rates": {"about": "Each is log₁₀ of a rate in s⁻¹, as ν exp(−E/kT) with that functional's energy. ν is 3.4 THz, the frequency in a sine-shaped well of the limiting hop's r²SCAN height, length and mass. That leaves out the entropy and the number of equivalent hops, which can add two or more decades, and an error of 0.1 eV is 0.75 decades at 400 °C.", "one pair's passages over the highest saddle": {"100 °C": {"r²SCAN": 0.2, "PBEsol": -0.4, "RPBE": 0.7, "optB86b-vdW": -0.5}, "400 °C": {"r²SCAN": 5.7, "PBEsol": 5.4, "RPBE": 6.0, "optB86b-vdW": 5.3}, "800 °C": {"r²SCAN": 8.2, "PBEsol": 8.0, "RPBE": 8.4, "optB86b-vdW": 8.0}}, "one guest atom's, with equilibrium vacancies": {"100 °C": {"r²SCAN": -5.2, "PBEsol": -9.2, "RPBE": -2.8, "optB86b-vdW": -8.4}, "400 °C": {"r²SCAN": 2.7, "PBEsol": 0.5, "RPBE": 4.0, "optB86b-vdW": 0.9}, "800 °C": {"r²SCAN": 6.4, "PBEsol": 5.0, "RPBE": 7.2, "optB86b-vdW": 5.2}}}, "the lowest form, in r²SCAN": {"form": "The guest is on a site of Au, 0.02 Å from its centre. Empty site: Au (4.1 Å from the guest).", "guest's nearest atoms' distances, Å": {"Au": [2.88, 2.88, 2.88, 2.88, 2.89, 2.89, 2.89, 2.89, 2.9, 2.9, 2.9, 2.9]}, "guest's Bader charge, e": 1.74, "guest's Bader volume, Å³": 9.9, "guest's moment, μB": 0.0, "relaxation volume, Å³": -5.1, "atoms around the guest (x y z from it, Å)": "Au 0.00 -2.07 -2.00; Au 0.00 -2.07 2.00; Au 2.00 -2.07 0.00; Au -2.00 -2.07 0.00; Au -2.04 0.00 -2.04; Au 2.04 0.00 -2.04; Au -2.04 0.00 2.04; Au 2.04 0.00 2.04; Au -2.04 2.06 0.00; Au 0.00 2.06 -2.04; Au 2.04 2.06 0.00; Au 0.00 2.06 2.04"}, "the highest saddle, in r²SCAN": {"on a hop in which": "the guest moves 2.76 Å", "guest's nearest atoms' distances, Å": {"Au": [2.69, 2.69, 2.7, 2.7, 3.06, 3.07, 3.07, 3.07]}, "guest's Bader charge, e": 1.77, "guest's Bader volume, Å³": 11.4, "guest's moment, μB": 0.0, "relaxation volume, Å³": -2.5, "atoms around the guest (x y z from it, Å)": "Au -1.05 1.05 2.25; Au 1.05 -1.05 2.25; Au -1.04 1.04 -2.26; Au 1.04 -1.05 -2.26; Au -0.93 2.92 -0.01; Au -2.92 0.93 -0.01; Au 2.92 -0.93 -0.01; Au 0.93 -2.92 -0.01"}, "path": {"about": "Energies here are r²SCAN's with the quicker settings, over form A, which is the lowest with the final ones. These hops can be repeated without end, and each round advances the guest by 1.46 Å along [1 0 -1] on average.", "forms": {"A": {"energy, eV": 0.0, "form": "The guest is on a site of Au, 0.02 Å from its centre. Empty site: Au (4.1 Å from the guest)."}, "B": {"energy, eV": 0.18, "form": "The guest is on a site of Au, 0.08 Å from its centre. Empty site: Au (2.8 Å from the guest)."}}, "hops": [{"from": "A", "to": "B", "in which": "an atom of Au moves 2.77 Å", "top, eV": 0.48}, {"from": "B", "to": "B", "in which": "the guest moves 2.76 Å", "top, eV": 1.01}, {"from": "B", "to": "A", "in which": "an atom of Au moves 2.77 Å", "top, eV": 0.48}]}, "run_times": ["r²SCAN relaxation of the perfect supercell, in our DFT code (108 atoms): 112 s on 16 vCPUs (AMD EPYC).", "r²SCAN single points at the full cutoff, on the fine mesh with a search for lower electronic states, and on the coarse mesh, in our DFT code, 6 runs (107 to 108 atoms): 39 to 40 s each on one H100.", "single points in PBEsol, RPBE, optB86b-vdW, in our DFT code, 4 runs (107 to 108 atoms): 10 to 20 s each on one H100.", "relaxations of a reference crystal or molecule in each functional, in our DFT code, 4 runs (1 to 2 atoms): 8 to 20 s each on 8 vCPUs (AMD EPYC, Intel Xeon).", "a search for forms and paths with the learned potential PET-MAD-S 1.6, which only proposes structures (107 atoms): 472 s on 8 vCPUs (AMD EPYC).", "a stretch of the search for the lowest path, which is many r²SCAN relaxations and elastic bands, in our DFT code (107 atoms): 59 s on one H100.", "a search for single sites' forms with the learned potential PET-MAD-S 1.6, which only proposes structures, 2 runs (107 to 108 atoms): 143 to 205 s each on 4 vCPUs (AMD EPYC, Intel Xeon).", "r²SCAN relaxations of one site, in our DFT code, 2 runs (107 to 108 atoms): 84 to 139 s each on 8 vCPUs (AMD EPYC, AMD EPYC 9755)."]}